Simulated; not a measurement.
{"formula": "Sc5AuSb2", "space_group": "Pbam", "property": "electric field gradients and quadrupole couplings", "method": {"name": "r²SCAN", "program": "dft", "known_error": "These runs use the DFT code's usual PAW data, as the ground state did."}, "notes": ["The gradients are for atoms at rest. Vzz is the tensor's principal value of largest size. A coupling is the size of eQVzz/h, for the isotope's tabulated quadrupole moment Q (Stone, IAEA, INDC(NDS)-0833, 2021). A site's number counts its element's sites in the structure's order.", "Spin–orbit coupling is left out, which can move the gradients at and beside Au and Sb. In our tests it moved some heavy elements' by next to nothing, and Bi's in Bi₂Se₃ by over half.", "The gradients are those of the magnetic state, whose order, uneven filling of the orbitals or slight distortion can give a site a gradient or an asymmetry that the structure's symmetry forbids. Where it makes a site's atoms differ, the largest is given. An NQR line leaves out the hyperfine field of that order, which would split it.", "The remaining notes are on the crystal's structure and ground state.", "r²SCAN can give a metal moments that are too large, or that the real one lacks, and can choose the wrong order."], "caution": "Some of these results are doubtful; see the notes after them.", "structure": {"cell": {"a": 7.352, "b": 11.32, "c": 4.402}, "sites": [["Sc", "2a", 0, 0, 0], ["Sc", "4g", 0.1571, 0.2833, 0], ["Sc", "4h", 0.1913, 0.5668, 0.5], ["Au", "2c", 0, 0.5, 0], ["Sb", "4h", 0.0687, 0.8279, 0.5]], "relaxed_in": "r²SCAN", "starting_structure": "a calculated one from the Alexandria database"}, "values": {"sites": {"Sc1": {"Vzz_1e21_V_per_m2": -0.83, "asymmetry": 0.69, "isotope": "45Sc", "quadrupole_coupling_size_MHz": 4.44, "highest_NQR_line_MHz": 0.904}, "Sc2": {"Vzz_1e21_V_per_m2": -2.49, "asymmetry": 0.3, "isotope": "45Sc", "quadrupole_coupling_size_MHz": 13.3, "highest_NQR_line_MHz": 2.82}, "Sc3": {"Vzz_1e21_V_per_m2": 3.17, "asymmetry": 0.39, "isotope": "45Sc", "quadrupole_coupling_size_MHz": 16.9, "highest_NQR_line_MHz": 3.56}, "Au": {"Vzz_1e21_V_per_m2": 15.9, "asymmetry": 0.37, "Vzz_axis": "at 78° to its shortest bond (to Sc)", "isotope": "197Au", "quadrupole_coupling_size_MHz": 210, "highest_NQR_line_MHz": 107}, "Sb": {"Vzz_1e21_V_per_m2": 2.12, "asymmetry": 0.09, "isotope": "121Sb", "quadrupole_coupling_size_MHz": 27.9, "highest_NQR_line_MHz": 8.34}}}, "ground_state": {"method": "r²SCAN", "program": "dft", "energy_above_hull_meV_per_atom": 71, "magnetic_order": "ferromagnetic", "kind_of_order_is_decided_in_this_method": false}, "notes_on_the_results": {"notes": ["By Löwdin's projections in the DFT code, Au's d orbitals hold 9.49 electrons, and dxy + dx²−y² − (dxz + dyz)/2 − dz² is −0.04, with z along the axis of Vzz. These counts move charge from anions to cations, so they compare only between sites with like neighbours, and to about 0.03 electron. A positive imbalance makes Vzz more positive, but uneven p orbitals, which aren't counted, often outweigh it.", "The gradient at Au is less sure than the known error says. Those of linear gold(I) were 11 to 38% too small, and those of square-planar gold(III) up to 1.9 mm/s off, most of all where the measured one is near zero.", "At Sc1, Sc2, Sc3 and Sb, a coarser mesh of k-points may change the gradient by up to a quarter, or by 0.04 × 10²¹ V/m² where it is small.", "The remaining notes are on the crystal's structure and ground state.", "The magnetic order is undecided, since the lowest states are too close to rank with confidence."]}, "run_times": {"this_property": ["r²SCAN single point with electric field gradients (16 atoms, 480 k-points, spin-polarised): 5.0 min on 16 vCPUs (Intel Xeon).", "r²SCAN single point with electric field gradients on a coarser k-mesh as a check (16 atoms, 240 k-points, spin-polarised): 3.0 min on 16 vCPUs (Intel Xeon).", "r²SCAN single point (16 atoms, 288 k-points, spin-polarised): 1.8 min on 16 vCPUs (Intel Xeon).", "Together these used 2.6 vCPU-hours."]}}